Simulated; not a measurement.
{"material": "amorphous InGaZnO₄", "defect": "Al in place of Ga", "method": "These results are calculated by density functional theory, in the hybrid HSE06 unless a key names another functional. The film is modelled by 6 periodic cells, with no surface, which were chosen from 8 for a low energy and a wide gap. First the learned potential PET-MAD-S 1.6 quenched them from the melt at about 60 K/ps, with springs to keep hot anions from pairing. r²SCAN then aged each by keeping whichever of over 100 local disturbances lowered it, and r²SCAN+rVV10 relaxed it to zero stress. Plain r²SCAN then relaxed its atoms once more. Each site is a random Ga atom of a cell. The film only relaxes about the defect, and isn't melted or annealed with it, so an impurity that was there during growth may be bonded otherwise. Our plane-wave PAW DFT code relaxed each charge at fixed volume and spin, first in r²SCAN (500 eV) from distorted starts and from the neighbouring charges' structures, and then in HSE06 (450 eV) from the best of those, at the k-point (¼, ¼, ¼), with Γ too for the band edges. Spin–orbit coupling and zero-point motion are left out. Charged cells have Kumagai and Oba's correction, and vertical levels that of Gake et al., both in our own code, with the film's dielectric constants from perturbation theory in r²SCAN, at Γ in one to three of its cells.", "known_error": "In our tests, mostly on vacancies, H and main-group guests in oxides and nitrides, a site's thermodynamic level in HSE06 moved by 0.05 eV in VASP at the same structures (root mean square), by 0.2 in a cell four times as large, and by 0.2 with 60% more starts, which moved a mean of six sites by 0.1. Most hardly moved, and a few by 1 eV or more. Those starts moved HSE06's vertical levels by 0.4 eV, and formation energies in both HSE06 and r²SCAN by 0.2, apart from two sites in Si₃N₄. Where we compared them, HSE06's gaps of such cells lay from about 1.5 eV under measured ones (SiO₂ and AlN) to about 1 over (Nb₂O₅), so whether a level near an edge is in a real film's gap isn't settled.", "check_against_measurements": "In HSE06, eleven vertical levels in amorphous oxides were 0.9 eV from measured absorption, photoemission and detrapping energies (root mean square), which misses our bar of 0.6, though an absorption also has the attraction that these leave out. The error in a change was 1.2 eV, against 2.1 for predicting none. HSE06's thermodynamic levels in two silicate glasses failed against redox potentials in melts: under 80% of pairs were in order, and changes were worse than predicting none. A melt compensates each charge and these cells don't, and the errors follow the defect's charge, by about 1 eV for each unit.", "definitions": "A level is the Fermi level at which two relaxed charges are equal in energy, whatever barrier lies between them. A vertical level keeps the atoms of its first charge, and has no attraction between electron and hole. Each method's edges are its own highest filled and lowest empty levels of the same cell with nothing added. They can be tail states, and they and the film's own traps can lie on the miscoordinated atoms that a fast quench leaves. U is the level at which a charge gains an electron less that at which it loses one. It is given only at sites where every carrier is on or beside the defect, and the spin on the Al changes in both steps with no bond between anions made or broken, so its mean needn't be the difference of the mean levels. A carrier counts as spread if under about half of it lies in a sphere of 15 atoms' volume. So small a cell can't hold a shallow, hydrogen-like state. A state with no unpaired electron is spin-restricted. Each method has its own state of each charge, which is the lowest that it found, except that one with a spread carrier has to be 0.7 eV lower to count, and one with a carrier trapped elsewhere 0.5 eV. Charges that weren't tried can be lower, as the film itself can trap further carriers. A bond is any contact within 0.45 Å of the covalent radii's sum that no third atom bridges at over 80°. Formation energies have the Fermi level at the method's own valence edge, and exchange atoms with fcc Al and α-Ga. They leave out what the glass itself gained, where undoing the defect shows a gain. If the Al held all the change, its formal valence would be the charge plus 3. An atom's spin or share is that in its Voronoi cell.", "charges_tried": ["+1", "0", "−1"], "site": "6 of 6", "place_angstrom": [5.55, 5.18, 7.57], "bonds_of_the_Ga_that_was_there_in_r2scan": "O at 1.81, O at 1.84, O at 1.88, O at 1.90 Å", "the_host_cells_atoms_by_number_of_bonds_in_r2scan": {"Ga": {"4": 10, "5": 4, "6": 1}, "In": {"5": 8, "6": 7}, "O": {"3": 29, "4": 31}, "Zn": {"3": 1, "4": 10, "5": 4}}, "structure_before_relaxing_made_from_the_r2scan_host": {"lattice_angstrom": [[10.852, 0.009, 0.116], [0.005, 11.096, 0.023], [0.115, 0.02, 10.898]], "positions_angstrom": {"Ga1": [1.98, 8.16, 0.97], "Ga2": [5.51, 4.21, 3.62], "Ga3": [10.78, 1.68, 2.45], "Ga4": [3.16, 4.22, 8.77], "Ga5": [2.85, 0.72, 4.8], "Ga6": [7.01, 8.14, 6.9], "Ga7": [9.15, 3.21, 10.74], "Ga8": [-0.01, 5.17, 2.72], "Ga9": [3.76, 7.09, 9.47], "Ga10": [4.86, 7.73, 2.02], "Ga11": [4.9, 6.99, 5.09], "Ga12": [1.64, 10.48, 9.37], "Ga13": [3.97, 1.52, 7.95], "Ga14": [0.06, 2.41, 5.04], "In15": [0.74, 5.44, 10.12], "In16": [9.33, 0.13, 10.84], "In17": [3.83, 9.48, 6.91], "In18": [6.89, 8.58, 10.39], "In19": [1.81, 6.89, 6.87], "In20": [9.7, 8.4, 8.48], "In21": [9.42, 7.43, 0.89], "In22": [0.25, 2.29, 8.01], "In23": [10.63, 9.72, 3.07], "In24": [7.03, 9.74, 2.78], "In25": [8.84, 0.07, 5.67], "In26": [7.78, 1.88, 2.81], "In27": [2.65, 11.22, 1.82], "In28": [6.36, 1.34, 10.68], "In29": [6.59, 5.05, 0.94], "O30": [7.24, 0.03, 4.24], "O31": [2.4, 2.44, 8.46], "O32": [6.36, 2.83, 1.26], "O33": [9.89, 6.07, 4.13], "O34": [5.69, 9.21, 1.35], "O35": [6.45, 10.56, 9.72], "O36": [4.61, 5.48, 9.2], "O37": [4.25, 0.77, 0.54], "O38": [7.52, 0.29, 1.38], "O39": [4.84, 8.38, 10.06], "O40": [3.23, 7.75, 5.34], "O41": [2.32, 6.85, 10.66], "O42": [8.4, 1.73, 9.76], "O43": [2.53, 4.11, 10.57], "O44": [-0.14, 0.96, 6.41], "O45": [4.26, 1.05, 6.19], "O46": [8.71, 8.5, 2.8], "O47": [10.74, 3.49, 9.83], "O48": [7.59, 7.55, 8.59], "O49": [2.96, 8.03, 8.11], "O50": [9.97, 6.67, 9.68], "O51": [7.92, 4.44, 10.33], "O52": [2.38, 10.36, 5.8], "O53": [7.41, 1.24, 6.77], "O54": [4.79, 6.08, 1.21], "O55": [9.07, 9.21, 10.45], "O56": [1.63, 5.49, 5.31], "O57": [1.62, 2.02, 1.53], "O58": [10.26, 9.62, 5.09], "O59": [10.41, 0.04, 1.59], "O60": [4.02, 0.57, 3.37], "O61": [1.85, 5.41, 2.53], "O62": [0.33, 8.14, 1.71], "O63": [2.05, 2.44, 4.96], "O64": [2.31, 9.88, 11.06], "O65": [9.35, 2.55, 1.52], "O66": [4.03, 3.65, 2.54], "O67": [5.84, 9.59, 6.77], "O68": [3.09, 8.12, 2.42], "O69": [3.36, 10.88, 8.65], "O70": [6.24, 2.58, 4.07], "O71": [5.53, 6.85, 6.8], "O72": [7.85, 7.39, 5.49], "O73": [10.42, 3.55, 6.54], "O74": [10.58, 7.14, 6.85], "O75": [5.79, 7.75, 3.66], "O76": [4.19, 3.95, 7.16], "O77": [1.3, 11.23, 3.43], "O78": [8.48, 9.68, 7.24], "O79": [10.24, 5.44, 1.14], "O80": [9.61, 1.44, 4.08], "O81": [7.25, 4.56, 7.67], "O82": [7.41, 6.98, 0.69], "O83": [0.5, 0.83, 9.68], "O84": [4.46, 5.23, 4.71], "O85": [0.61, 9.52, 8.22], "O86": [7.01, 5.08, 3.0], "O87": [1.76, 5.32, 8.25], "O88": [5.48, 2.07, 8.86], "O89": [0.21, 3.41, 3.37], "Zn90": [6.93, 10.81, 7.91], "Zn91": [4.45, 10.25, 10.31], "Zn92": [3.23, 5.01, 1.14], "Zn93": [7.74, 6.73, 3.68], "Zn94": [10.51, 5.32, 5.87], "Zn95": [1.59, 2.38, 10.54], "Zn96": [7.19, 2.69, 8.01], "Zn97": [9.67, 7.8, 5.23], "Zn98": [2.2, 3.36, 3.05], "Zn99": [2.99, 4.13, 5.66], "Zn100": [5.96, 1.13, 5.34], "Zn101": [0.63, 10.22, 6.4], "Zn102": [4.82, 1.91, 2.2], "Zn103": [8.26, 5.74, 8.96], "Zn104": [2.43, 6.71, 3.83], "Al105": [5.55, 5.18, 7.57]}}, "gap_in_hse06_ev": 2.77, "gap_in_r2scan_ev": 1.54, "levels": [{"charges": "+1/0", "above_valence_edge_in_hse06_ev": 0.28, "below_conduction_edge_in_hse06_ev": 2.49, "above_valence_edge_in_r2scan_ev": -0.13, "notes_on_hse06": ["Here the spin changes on the atoms beside the Al, and hardly on the Al itself."]}, {"charges": "0/−1", "above_valence_edge_in_hse06_ev": null, "below_conduction_edge_in_hse06_ev": null, "notes_on_hse06": ["Here there is no value, as a carrier is spread over the cell at charge −1."]}], "vertical_levels": [{"from_charge": "+1", "to_charge": "0", "above_valence_edge_in_hse06_ev": 1.8, "below_conduction_edge_in_hse06_ev": 0.97}], "states_in_hse06": [{"charge": "+1", "unpaired_electrons": 1, "carriers": "on or beside the defect", "lowest_of_the_charges_tried_at_fermi_levels": "below 0.28 eV", "formation_energy_in_r2scan_ev": -2.73, "correction_included_in_hse06_ev": 0.07, "bonds_of_the_added_Al": "O at 1.74, O at 1.76, O at 1.76, O at 1.83 Å", "atoms_with_most_spin": [{"atom": "O81", "spin": 0.82, "from_the_added_atom_angstrom": 1.8, "bonds": "Al at 1.83, Zn at 1.95 Å"}, {"atom": "O51", "spin": 0.13, "from_the_added_atom_angstrom": 3.5, "bonds": "Ga at 1.83, Zn at 1.89, In at 2.11 Å"}], "other_minima": [{"uncorrected_energy_over_this_in_hse06_ev": -0.31, "unpaired_electrons": 1, "carriers": "some trapped elsewhere in the film"}], "unpaired_electrons_tried_in_either_method": [1], "starts": {"HSE06": 4, "r²SCAN": 16}, "largest_force_ev_per_angstrom": 0.016, "relaxed_positions_of_atoms_that_moved_over_0.15_angstrom": {"O34": [5.82, 9.08, 1.39], "O50": [10.12, 6.82, 9.75], "O51": [7.79, 4.34, 10.14], "O71": [5.64, 6.65, 6.79], "O81": [7.11, 4.45, 7.84], "O82": [7.55, 6.81, 0.4], "Zn96": [7.17, 2.52, 8.1], "Zn103": [8.35, 6.01, 9.45], "Al105": [5.43, 5.17, 7.68]}}, {"charge": "0", "unpaired_electrons": 0, "lowest_of_the_charges_tried_at_fermi_levels": "above 0.28 eV", "formation_energy_in_r2scan_ev": -2.86, "bonds_of_the_added_Al": "O at 1.74, O at 1.76, O at 1.79, O at 1.80 Å", "other_minima": [{"uncorrected_energy_over_this_in_hse06_ev": 0.15, "unpaired_electrons": 0}], "unpaired_electrons_tried_in_either_method": [0], "starts": {"HSE06": 3, "r²SCAN": 7}, "largest_force_ev_per_angstrom": 0.016, "relaxed_positions_of_atoms_that_moved_over_0.15_angstrom": {"O81": [7.1, 4.61, 7.72], "Zn96": [7.04, 2.75, 7.87]}}, {"charge": "−1", "unpaired_electrons": 1, "carriers": "some spread over the cell", "bonds_of_the_added_Al": "O at 1.74, O at 1.76, O at 1.79, O at 1.80 Å", "atoms_with_most_spin": [{"atom": "In22", "spin": 0.03, "from_the_added_atom_angstrom": 6.0, "bonds": "O at 2.11, O at 2.12, O at 2.13, O at 2.20, O at 2.23 Å"}], "other_minima": [{"uncorrected_energy_over_this_in_hse06_ev": 0.17, "unpaired_electrons": 1}], "unpaired_electrons_tried_in_either_method": [1], "starts": {"HSE06": 3, "r²SCAN": 11}, "largest_force_ev_per_angstrom": 0.018, "relaxed_positions_of_atoms_that_moved_over_0.15_angstrom": {"O81": [7.12, 4.6, 7.73]}}]}